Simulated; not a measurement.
{"formula": "MgCd2O3", "space_group": "Cc", "property": "spin–orbit splittings at the band edges", "method": {"name": "r²SCAN with spin–orbit coupling", "program": "dft", "known_error": "In our tests on 11 semiconductors with no atom heavier than tellurium, r²SCAN's split-off energies were typically 5% under the measured ones (in Carrier and Wei, arXiv:cond-mat/0403409), while its gaps are usually too narrow, and its spin splittings have had only one test against measurement (Sakano et al., arXiv:1205.3005)."}, "notes": ["The bands, and so the gap, were made self-consistent with spin–orbit coupling, with no atom moved.", "The remaining notes are on the crystal's structure and ground state.", "The gap of an oxide of Zn, Cd, In or tetravalent Sn in r²SCAN is often half the real one."], "caution": "Some of these results are doubtful; see the notes after them.", "values": {"r²SCAN_gap_without_the_coupling_eV": 1.05, "r²SCAN_gap_with_the_coupling_eV": 1.04, "valence_top_at": "Γ", "conduction_bottom_at": "Γ", "valence_spin_splitting_meV": 0, "valence_spin_splitting_coefficient_α_eV_Å": 0.05, "conduction_spin_splitting_meV": 0, "conduction_spin_splitting_coefficient_α_eV_Å": "under 0.05"}, "structure": {"cell": {"a": 5.968, "b": 10.457, "c": 5.924, "beta": 108.53}, "sites": [["Mg", "4a", 0, 0.0795, 0], ["Cd", "4a", 0.0026, 0.2433, 0.4986], ["Cd", "4a", 0.4964, 0.0841, 0.4985], ["O", "4a", 0.1088, 0.0676, 0.3522], ["O", "4a", 0.1174, 0.2349, 0.8893], ["O", "4a", 0.1526, 0.4147, 0.3887]], "relaxed_in": "r²SCAN", "starting_structure": "a calculated one from the Alexandria database"}, "ground_state": {"method": "r²SCAN", "program": "dft", "energy_above_hull_meV_per_atom": 108, "magnetic_order": "none"}, "notes_on_the_results": {"notes": ["r²SCAN's gap with the coupling, 1.04 eV, is well under HSE06's with spin–orbit coupling, 2.00, which can make the spin splittings many times too large.", "Without the coupling, the valence edge at Γ has three levels within 127 meV. With it, the second pair of levels there lies 95 meV lower than the first, and the third 132 meV lower. The closest fit to one threefold level has a split-off energy of 27 meV. That doesn't count as a value, since unrelated levels can fit so small an energy by chance.", "Without the coupling, the conduction edge isn't a threefold level that lies clear of the other bands, so it gets no split-off energy.", "Spins at the valence edge: the band's two branches lie within 1 meV of each other. Near Γ they part by 2αk, with a linear coefficient α of 0.05 eV Å along [0 1 0] and next to nothing across it. The spins keep mostly to one axis, roughly along [1 0 3]. Their component along it makes up 91% of their squared length, with each direction of k weighted by its splitting squared. By the same measure, Rashba's pattern makes up 22%.", "Spins at the conduction edge: the band's two branches lie within 1 meV of each other. Near Γ they have no splitting that is linear in k, or one with a coefficient under 0.05 eV Å.", "The remaining notes are on the crystal's structure and ground state.", "Another structure of this formula, one from Alexandria in space group Cmc2_1, lies 23 meV per atom below the crystal."]}, "run_times": {"this_property": ["r²SCAN+SOC single point with band energies (12 atoms, 60 k-points, with a search for the band edges over many further k-points): 30 s on 16 vCPUs (AMD EPYC)."]}}